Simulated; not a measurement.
{"subject": "Diffusion of one Ga adatom on Hf(0001)", "series": ["Adatoms on Hf(0001), in which the adatom changes", "Ga adatoms on metals' close-packed faces, in which the substrate's metal changes"], "substrate": "The cell has Hf₆₄ and one adatom, in 12.64 × 12.64 Å at 60°, and is 22.8 Å high. It was cut from the hcp crystal (a = 3.160 Å in PBEsol, and r²SCAN+rVV10's c/a of 1.577), with close-packed rows along x, and its lowest 32 atoms are held. The clean slab was relaxed in each semilocal method, also from one random shake, which found nothing lower by over 0.02 eV. No other reconstruction was tried, whatever the real face does.", "method": {"PBEsol": "Plane-wave PAW in the DFT code, with a cutoff of 420 eV (the middle of a smooth one), 3 × 3 k-points centred on Γ, Gaussian smearing of 0.15 eV extrapolated to zero, and a dipole correction. Sites and saddles were run without spin, unless a test of each found a lower magnetic state. Each site and saddle is converged to 0.03 eV/Å on DFT's own forces, and each saddle's DFT curvature along its path is negative or nearly zero, unless a doubt says otherwise. Forces had an SCF tolerance of 1e-6 eV an atom, which is looser than the default. Each energy had the default, and the program's search for lower electronic states. In a magnetic slab that search keeps the order of the slab's moments.", "r²SCAN+rVV10": "Converged in the same way at its own lattice constant (+0.8%), with a cutoff of 450 eV. Its points began at PBEsol's, and it had no search of its own for other sites or paths.", "RPBE": "Converged in the same way at its own lattice constant (+2.3%), with a cutoff of 420 eV. Its points began at PBEsol's, and it had no search of its own for other sites or paths.", "search": "The learned potential PET-MAD-S v1.6.0 and then PET-OMAD-S v1.0.0, corrected to this case's 15 PBEsol points, proposed the structures. From 6 unlike places it found 2 sites and traced 2 paths between sites, and 6 exchanges with one surface atom, of which DFT followed the lowest if it came within about 0.6 eV of the hops. Every energy here is DFT's, but which sites a saddle joins, and the stability of each point in other directions, rest on that corrected potential. An exchange that DFT didn't follow can still end far below the adatom's lowest site.", "left_out": "The energies have no zero-point or thermal part, and no spin–orbit coupling. The cell is neutral, and the surface has no defects but those named."}, "known_errors": ["Against 87 measured barriers on flat faces, mostly of metals, r²SCAN+rVV10's median error is 26% (0.08 eV), more often too high than too low, which misses our mark of 20%. Between cases that share an adatom or a substrate and differ by over 0.1 eV, it has the right order in 169 of 186 pairs, with a mean error of 47% of the mean difference. The measurements have errors too, and those of different laboratories sometimes differ severalfold. On the 67 that all three have, the median errors are 25% in r²SCAN+rVV10, 26% in PBEsol and 19% in RPBE.", "Against 26 measured adsorption energies of metal atoms, nearly all on metals, r²SCAN+rVV10's median error is 26% (0.53 eV; always guessing the measured median gives 15%), and it binds too strongly in 21. That misses our mark of 10%.", "A harder search from other starts, begun on another potential, was made for 24 random cases of this sort. It changed none of 31 barriers by over 0.03 eV, and 2 more had a value in only one of the searches. Rearranged structures are only met by chance, and it met one over 0.1 eV below the usual search's lowest in 1 of those cases. In one its lowest site was 1.6 eV (20%) higher.", "In 15 random cases on flat metals, two more layers with a finer k-mesh and more vacuum changed barriers by a mean of 0.01 eV (2% of their mean size) and at most 0.03 eV, and adsorption energies by a mean of 0.04 eV (1% or less of their mean size) and at most 0.14 eV. In 1 case the larger cell gave no barrier. In one more the two cells' lowest sites were unlike structures, 2.8 eV apart.", "In 11 random cases on flat metals, a wider cell changed barriers by a mean of 0.01 eV (3% of their mean size) and at most 0.07 eV, and adsorption energies by a mean of 0.04 eV (1% of their mean size) and at most 0.11 eV. In one more the two cells' lowest sites were unlike structures, 1.1 eV apart."], "meanings": "An adsorption energy is from the clean slab and the free atom, and is negative where the atom binds. A barrier for hopping is the highest saddle on the lowest route that was found from the adatom's lowest site to a copy of it, less that site's energy. A structure counts as rearranged, and not as a site, if an atom of the slab has left its place, or if the adatom lies over 2 Å below where it would touch the slab from above (by covalent radii).", "doubts": ["Some of these results are doubtful; see the notes after them."], "energies_eV": {"barrier for hopping, in the easiest direction": {"PBEsol": 0.252, "r²SCAN+rVV10": 0.279, "RPBE": 0.222}, "adsorption energy": {"PBEsol": -3.578, "r²SCAN+rVV10": -3.631, "RPBE": -2.853}}, "agreement_between_methods": ["The barrier for hopping spans 0.057 eV among these 3 methods, or 23% of their mean size.", "The adsorption energy spans 0.778 eV among these 3 methods, or 23% of their mean size.", "They agree on the sign of each energy that more than one of them gives."], "rates_per_second": {"about": "At 25, 100, 250 and 400 °C, for crossing one copy of that saddle from the site that its barrier counts from, by transition-state theory with no tunnelling or recrossing. Every method takes PBEsol's prefactors, which treat the adatom alone, on a held slab, as a quantum harmonic oscillator. The prefactors haven't been checked against measurements, and an error of 0.1 eV in a barrier changes a rate 49-fold at 25 °C and 5.6-fold at 400 °C.", "hopping, in the easiest direction": {"prefactor": "3.7e12, 3.7e12, 3.7e12, 3.7e12 (from vibrations of 2.9, 2.9 and 4.5 THz at the site, and 2.4 and 4.4 THz across the saddle)", "PBEsol": "2.1e8, 1.5e9, 1.4e10, 4.8e10", "r²SCAN+rVV10": "7.2e7, 6.3e8, 7.6e9, 3.0e10", "RPBE": "6.6e8, 3.7e9, 2.7e10, 8.1e10", "fastest_over_slowest": "9.2, 5.9, 3.5, 2.7"}}, "routes_in_PBEsol": {"barrier for hopping, in the easiest direction": "Routes of this height span the whole plane. On the corrected potential one of them has 2 moves, of 1.8 and 1.8 Å, and advances by (1.6, -2.7) Å."}, "sites_and_saddles_in_PBEsol": {"lowest site": {"place": "an hcp hollow (above an atom of the second layer)", "nearest_neighbours_A": "3 Hf at 2.73", "height_over_the_clean_slab's_outermost_atom_A": 1.95, "most_displaced_atom_of_the_slab": "Hf, by 0.06 Å", "adatom's_Hirshfeld_moment_muB": 0.0, "change_in_the_work_function_eV": 0.0, "atoms_around_the_adatom_A": "Ga 0.00 0.00 0.00; Hf 0.00 1.88 -1.97; Hf -1.63 -0.94 -1.97; Hf 1.63 -0.94 -1.97; Hf -3.16 1.83 -1.90; Hf 3.16 1.83 -1.90; Hf 0.00 -3.66 -1.90"}, "saddle of the hop": {"energy_over_the_lowest_site_eV": 0.252, "place": "0.3 Å from a bridge", "nearest_neighbours_A": "1 Hf at 2.69, 1 Hf at 2.71, 1 Hf at 3.10", "height_over_the_clean_slab's_outermost_atom_A": 2.08, "most_displaced_atom_of_the_slab": "Hf, by 0.12 Å", "adatom's_Hirshfeld_moment_muB": 0.0, "change_in_the_work_function_eV": -0.02, "adatom's_rough_share_of_the_motion_along_the_path": 0.94, "atoms_around_the_adatom_A": "Ga 0.00 0.00 0.00; Hf -1.03 1.17 -2.19; Hf 0.53 -1.54 -2.17; Hf 2.07 1.15 -1.99; Hf -2.54 -1.51 -1.99; Hf 0.58 3.91 -2.05"}, "other site 1": {"energy_over_the_lowest_site_eV": 0.218, "place": "an fcc hollow (above no atom of the second layer)", "nearest_neighbours_A": "1 Hf at 2.74, 1 Hf at 2.76, 1 Hf at 2.79", "height_over_the_clean_slab's_outermost_atom_A": 2.04, "most_displaced_atom_of_the_slab": "Hf, by 0.07 Å", "adatom's_Hirshfeld_moment_muB": 0.0, "change_in_the_work_function_eV": 0.0, "atoms_around_the_adatom_A": "Ga 0.00 0.00 0.00; Hf 0.04 -1.77 -2.09; Hf -1.54 0.97 -2.07; Hf 1.62 0.97 -2.05; Hf -3.09 -1.75 -1.98; Hf 3.18 -1.75 -1.98; Hf 0.05 3.68 -1.98"}}, "clean_surface": {"work_function_eV": {"PBEsol": 4.44, "r²SCAN+rVV10": 4.34, "RPBE": 4.19}, "top_layer's_d_band_centre_from_the_Fermi_level_eV": {"PBEsol": {"Hf": 1.63}}, "largest_Hirshfeld_moment_of_an_atom_muB": {"PBEsol": 0.0, "r²SCAN+rVV10": 0.88, "RPBE": 0.59}}, "free_atom": {"moment_muB": {"PBEsol": 1.0, "r²SCAN+rVV10": 1.0, "RPBE": 1.0}}, "notes_on_the_results": {"doubts": ["The clean slab is magnetic in r²SCAN+rVV10 (up to 0.88 μB on an atom) and RPBE (up to 0.59 μB on an atom), but not in PBEsol. That magnetism may be an error of the functional, which its values then carry."]}, "run_times": ["r²SCAN+rVV10 relaxation of a bulk metal in the DFT code (2 atoms): 16 s on 8 vCPUs (AMD EPYC).", "r²SCAN+rVV10 relaxation of a clean slab (64 atoms): 4,021 s on 16 vCPUs (AMD EPYC).", "PBEsol relaxation of a bulk metal in the DFT code (2 atoms): 10 s on 8 vCPUs (AMD EPYC).", "PBEsol relaxation of a clean slab, 2 runs (64 atoms): 178 to 655 s each on 16 vCPUs (AMD EPYC).", "search for sites and paths on the learned potential PET-MAD-S v1.6.0 (65 atoms): 164 s on 8 vCPUs (AMD EPYC).", "PBEsol single points that steer the search in the DFT code, 3 runs (65 atoms): 9 to 26 s each on one H100.", "search for sites and paths on the learned potential PET-OMAD-S v1.0.0, corrected to the DFT points so far, 4 runs (65 atoms): 62 to 433 s each on 8 vCPUs (AMD EPYC, Intel Xeon).", "PBEsol points that settle a minimum, and its search for lower states, in the DFT code, 2 runs (65 atoms): 44 to 48 s each on one H100.", "PBEsol points that settle a saddle, and its search for lower states, in the DFT code (65 atoms): 53 s on one H100.", "PBEsol single point of a clean slab, with the search for lower states, in the DFT code (64 atoms): 679 s on 16 vCPUs (AMD EPYC).", "PBEsol states of a free atom in the DFT code (1 atoms): 41 s on 8 vCPUs (AMD EPYC).", "PBEsol single points for the adatom's vibrations in the DFT code, 2 runs (65 atoms): 26 s each on one H100.", "r²SCAN+rVV10 single point of a clean slab, with the search for lower states, in the DFT code (64 atoms): 1,339 s on 16 vCPUs (AMD EPYC).", "r²SCAN+rVV10 states of a free atom in the DFT code (1 atoms): 423 s on 8 vCPUs (Intel Xeon).", "r²SCAN+rVV10 points that settle a minimum, and its search for lower states, in the DFT code, 2 runs (65 atoms): 79 to 107 s each on one H100.", "r²SCAN+rVV10 points that settle a saddle, and its search for lower states, in the DFT code (65 atoms): 110 s on one H100.", "RPBE relaxation of a bulk metal in the DFT code (2 atoms): 22 s on 8 vCPUs (AMD EPYC).", "RPBE relaxation of a clean slab, 2 runs (64 atoms): 407 to 859 s each on 16 vCPUs (AMD EPYC).", "RPBE single point of a clean slab, with the search for lower states, in the DFT code (64 atoms): 857 s on 16 vCPUs (AMD EPYC).", "RPBE states of a free atom in the DFT code (1 atoms): 42 s on 8 vCPUs (AMD EPYC).", "RPBE points that settle a minimum, and its search for lower states, in the DFT code, 2 runs (65 atoms): 90 to 125 s each on one H100.", "RPBE points that settle a saddle, and its search for lower states, in the DFT code (65 atoms): 185 s on one H100."]}